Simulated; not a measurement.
{"material": "amorphous Y₂O₃ on Ge", "family": "amorphous insulators on silicon, germanium and other cubic channels", "design": {"channel": "Ge", "host": "Y", "guest": null, "share": 0.3, "nitrogen": 0}, "what": "one periodic stack of amorphous Y₂O₃ and Ge(001), with two interfaces", "formula": "Y48Ge88O88", "method": "A stack is periodic, with two abrupt interfaces on Ge(001), and has no native oxide, interlayer, hydrogen or fixed charge. The insulator has just enough extra anions to take the electrons of the faces' cut bonds. The insulator was melted and quenched between the faces by the learned potential PET-MAD, with every mass set to 25 u, under restraints that keep the channel whole, its back bonds free of anions, the anions apart and the film unpolarised. Then r²SCAN relaxed it for up to about eight steps at one k-point, with the channel's inner planes held, and lined up the two sides by the potentials at their atoms. The insulator's edges are medians over 6 cells of the glass alone, which PET-MAD quenched and r²SCAN relaxed. They are from PBE0 with 1/ε∞ of exact exchange, in one snapshot of PET-MAD's zero-point and 300 K vibrations. The channel's edges are HSE06's at r²SCAN's lattice, with the valence edge raised as spin–orbit coupling raises r²SCAN's. The code is our DFT code, but for the channel's lattice and spin–orbit shift and the glass's ε∞, which are VASP's.", "check_against_measurements": {"summary": "This method failed its check, against internal photoemission from one group on 12 channels and photoemission from seven groups on silicon. Between channels, a change in the insulator's conduction edge over the channel's valence edge was 0.68 eV off (root mean square), where 0.5 was allowed and predicting no change gives 0.70. A change of insulator was 0.69 eV off for electrons, against 0.64, and 0.87 for holes, against 0.92. Without silica, both were about twice as far off as predicting no change. Against internal photoemission, the conduction edges of insulators other than silica lay 0.5 eV too low on silicon, on average, and 0.5 eV too high on germanium. Barriers for holes were 0.7 eV too high on average, and Al₂O₃'s and HfO₂'s on silicon 0.9 to 2.3 eV too high. Nine of the alloy channels weren't compared, SiGe among them. The channel's gap, which the barrier for electrons subtracts, is unchecked, as are the density, the permittivity and the bonds.", "properties": {}}, "caveats": ["The potential feels no long-range field, and it sets where the ions near the interface end up, and so the interface's dipole. Melting eight pairs again in r²SCAN moved their mean barriers by up to 0.7 eV, and the standard errors leave that out.", "A stack has a gap if r²SCAN gives it over 0.3 eV at its one k-point. The others are averaged in, and the mean is unsound if they are the majority.", "By our own rule, a cell is partly crystallised if its cations' strongest Bragg peak is over half a perfect crystal's. Glassy ones have 0.15 to 0.4 of it, and some lie between.", "The hybrid's gaps of these glasses can miss those of real films by about 2 eV either way. Silica's is 9.9 eV against a measured 8.9 (Afanas'ev and Stesmans, 2000)."], "this_stack": {"electron_barrier_ev": 2.307, "hole_barrier_ev": 2.538, "r2scan_gap_at_one_k_point_ev": 0.749}, "mean_of_all_stacks": {"electron_barrier_ev": 2.409, "hole_barrier_ev": 2.436, "percent_with_a_gap": 90.0}, "partly_crystallised": false, "strongest_bragg_peak_of_the_cations": 0.274, "mean_atom_of_the_channel_faces": {"bonds_to_insulator_anions": 2.062, "bonds_to_insulator_cations": 0.0, "bonds_along_the_face": 0.0, "share_with_under_four_bonds": 0.062}, "largest_force_left_ev_angstrom": 1.246, "quench_ps": 13.8, "structure_from_learned_potential": {"lattice_angstrom": [[11.361, 0.0, 0.0], [0.0, 11.361, 0.0], [0.0, 0.0, 32.066]], "sites_fractional": [["Ge", 0.0282, 0.0364, 0.4424], ["Ge", 0.2911, 0.3023, 0.4521], ["Ge", 0.9702, 0.4826, 0.4461], ["Ge", 0.2756, 0.766, 0.4383], ["Ge", 0.4859, 0.9729, 0.4396], ["Ge", 0.779, 0.2575, 0.4351], ["Ge", 0.541, 0.4788, 0.4584], ["Ge", 0.7145, 0.7179, 0.4395], ["Ge", 0.1313, 0.3826, 0.4046], ["Ge", 0.3783, 0.1392, 0.4051], ["Ge", 0.1327, 0.8851, 0.399], ["Ge", 0.398, 0.6136, 0.4019], ["Ge", 0.6299, 0.3733, 0.3987], ["Ge", 0.8872, 0.1197, 0.3932], ["Ge", 0.6178, 0.8637, 0.3937], ["Ge", 0.869, 0.6194, 0.3979], ["Ge", 0.01, 0.2568, 0.3549], ["Ge", 0.2565, 0.0105, 0.3558], ["Ge", 0.0012, 0.7531, 0.3563], ["Ge", 0.253, 0.5075, 0.3573], ["Ge", 0.5008, 0.2499, 0.3559], ["Ge", 0.7486, 0.997, 0.3541], ["Ge", 0.4926, 0.7438, 0.3515], ["Ge", 0.7481, 0.4992, 0.3532], ["Ge", 0.125, 0.125, 0.31], ["Ge", 0.375, 0.375, 0.31], ["Ge", 0.125, 0.625, 0.31], ["Ge", 0.375, 0.875, 0.31], ["Ge", 0.625, 0.125, 0.31], ["Ge", 0.875, 0.375, 0.31], ["Ge", 0.625, 0.625, 0.31], ["Ge", 0.875, 0.875, 0.31], ["Ge", 0.0, 0.0, 0.2657], ["Ge", 0.25, 0.25, 0.2657], ["Ge", 0.0, 0.5, 0.2657], ["Ge", 0.25, 0.75, 0.2657], ["Ge", 0.5, 0.0, 0.2657], ["Ge", 0.75, 0.25, 0.2657], ["Ge", 0.5, 0.5, 0.2657], ["Ge", 0.75, 0.75, 0.2657], ["Ge", 0.125, 0.375, 0.2214], ["Ge", 0.375, 0.125, 0.2214], ["Ge", 0.125, 0.875, 0.2214], ["Ge", 0.375, 0.625, 0.2214], ["Ge", 0.625, 0.375, 0.2214], ["Ge", 0.875, 0.125, 0.2214], ["Ge", 0.625, 0.875, 0.2214], ["Ge", 0.875, 0.625, 0.2214], ["Ge", 0.0, 0.25, 0.1771], ["Ge", 0.25, 0.0, 0.1771], ["Ge", 0.0, 0.75, 0.1771], ["Ge", 0.25, 0.5, 0.1771], ["Ge", 0.5, 0.25, 0.1771], ["Ge", 0.75, 0.0, 0.1771], ["Ge", 0.5, 0.75, 0.1771], ["Ge", 0.75, 0.5, 0.1771], ["Ge", 0.125, 0.125, 0.1329], ["Ge", 0.375, 0.375, 0.1329], ["Ge", 0.125, 0.625, 0.1329], ["Ge", 0.375, 0.875, 0.1329], ["Ge", 0.625, 0.125, 0.1329], ["Ge", 0.875, 0.375, 0.1329], ["Ge", 0.625, 0.625, 0.1329], ["Ge", 0.875, 0.875, 0.1329], ["Ge", 0.005, 0.9952, 0.0868], ["Ge", 0.2568, 0.2461, 0.088], ["Ge", 0.0024, 0.5009, 0.0855], ["Ge", 0.2585, 0.744, 0.0862], ["Ge", 0.5034, 0.0013, 0.0868], ["Ge", 0.7624, 0.2385, 0.087], ["Ge", 0.5057, 0.4969, 0.0894], ["Ge", 0.7499, 0.7478, 0.0859], ["Ge", 0.1498, 0.3851, 0.0437], ["Ge", 0.3811, 0.1236, 0.0413], ["Ge", 0.1275, 0.8647, 0.042], ["Ge", 0.4062, 0.6346, 0.0429], ["Ge", 0.6266, 0.3622, 0.0484], ["Ge", 0.9033, 0.1296, 0.0381], ["Ge", 0.634, 0.8859, 0.0409], ["Ge", 0.8683, 0.616, 0.0389], ["Ge", 0.0652, 0.2432, 0.9951], ["Ge", 0.2479, 0.9978, 0.999], ["Ge", 0.987, 0.7551, 0.9942], ["Ge", 0.2985, 0.4954, 0.9998], ["Ge", 0.4955, 0.2669, 0.9984], ["Ge", 0.7875, 0.9825, 0.9968], ["Ge", 0.5462, 0.7433, 0.9916], ["Ge", 0.7592, 0.4495, 0.9991], ["O", 0.0723, 0.3054, 0.9431], ["O", 0.8767, 0.9412, 0.6334], ["O", 0.8926, 0.5717, 0.8218], ["O", 0.3878, 0.4487, 0.5617], ["Y", 0.0418, 0.4794, 0.7925], ["O", 0.8485, 0.4556, 0.5719], ["Y", 0.0895, 0.2335, 0.5302], ["O", 0.4232, 0.621, 0.8681], ["O", 0.4163, 0.8582, 0.8616], ["O", 0.8896, 0.8711, 0.9711], ["Y", 0.7638, 0.4596, 0.8586], ["O", 0.8855, 0.6756, 0.6432], ["O", 0.4291, 0.6879, 0.5338], ["O", 0.6184, 0.6191, 0.4673], ["Y", 0.7466, 0.1886, 0.8107], ["Y", 0.2797, 0.5706, 0.5242], ["Y", 0.4582, 0.2517, 0.5434], ["O", 0.6603, 0.6016, 0.8846], ["Y", 0.1087, 0.4913, 0.9111], ["O", 0.7936, 0.7965, 0.4779], ["O", 0.4713, 0.7189, 0.9438], ["O", 0.6995, 0.4712, 0.9481], ["Y", 0.2931, 0.0669, 0.6061], ["O", 0.3864, 0.2441, 0.6057], ["O", 0.1662, 0.8939, 0.8749], ["Y", 0.0115, 0.5625, 0.5693], ["O", 0.2374, 0.9321, 0.7673], ["Y", 0.5301, 0.2032, 0.8846], ["O", 0.7051, 0.2258, 0.7407], ["O", 0.3816, 0.4392, 0.4651], ["O", 0.262, 0.1735, 0.7681], ["O", 0.0212, 0.945, 0.7135], ["Y", 0.6319, 0.0664, 0.7123], ["O", 0.1571, 0.9349, 0.6226], ["O", 0.9601, 0.9639, 0.4853], ["O", 0.5494, 0.2207, 0.9512], ["O", 0.8683, 0.3672, 0.4644], ["Y", 0.24, 0.3891, 0.6045], ["O", 0.8755, 0.1797, 0.6542], ["O", 0.4465, 0.3693, 0.8765], ["O", 0.5884, 0.4199, 0.5087], ["Y", 0.8757, 0.2758, 0.9259], ["Y", 0.3068, 0.5757, 0.7098], ["O", 0.0597, 0.2036, 0.7132], ["O", 0.6169, 0.5405, 0.722], ["Y", 0.2969, 0.2712, 0.8293], ["O", 0.9009, 0.2114, 0.558], ["O", 0.3344, 0.4109, 0.6692], ["O", 0.1279, 0.4192, 0.5438], ["O", 0.5838, 0.4676, 0.6227], ["Y", 0.8783, 0.2817, 0.719], ["O", 0.9134, 0.4583, 0.7431], ["Y", 0.8235, 0.7984, 0.592], ["O", 0.2672, 0.5491, 0.949], ["O", 0.1496, 0.1227, 0.8378], ["O", 0.3793, 0.6615, 0.765], ["O", 0.6395, 0.2296, 0.5723], ["Y", 0.7592, 0.0912, 0.6055], ["Y", 0.8094, 0.648, 0.9291], ["O", 0.733, 0.0399, 0.9497], ["O", 0.5428, 0.205, 0.8121], ["O", 0.4768, 0.2097, 0.7106], ["O", 0.8435, 0.4293, 0.6671], ["Y", 0.7727, 0.5715, 0.7652], ["Y", 0.0395, 0.7535, 0.8509], ["Y", 0.55, 0.5632, 0.5641], ["Y", 0.3457, 0.0425, 0.7256], ["Y", 0.9323, 0.33, 0.6168], ["O", 0.0074, 0.6699, 0.9477], ["O", 0.5699, 0.9713, 0.4863], ["O", 0.6196, 0.0288, 0.6466], ["Y", 0.1042, 0.7967, 0.748], ["O", 0.7499, 0.0084, 0.8401], ["O", 0.2825, 0.2576, 0.5039], ["O", 0.3709, 0.8781, 0.4628], ["O", 0.9163, 0.7037, 0.7354], ["O", 0.6895, 0.7063, 0.9756], ["Y", 0.8544, 0.8417, 0.6927], ["O", 0.4969, 0.925, 0.717], ["O", 0.9644, 0.1046, 0.9076], ["O", 0.2702, 0.9341, 0.9497], ["O", 0.3532, 0.1256, 0.874], ["O", 0.657, 0.7357, 0.7927], ["O", 0.0698, 0.46, 0.6306], ["Y", 0.5432, 0.3426, 0.7641], ["Y", 0.5416, 0.8411, 0.6434], ["Y", 0.0657, 0.0879, 0.7763], ["O", 0.9157, 0.4623, 0.9023], ["O", 0.191, 0.7166, 0.4816], ["O", 0.675, 0.7588, 0.6857], ["Y", 0.7621, 0.3264, 0.5319], ["O", 0.1472, 0.4661, 0.7296], ["Y", 0.3009, 0.5694, 0.8202], ["O", 0.9234, 0.2136, 0.7856], ["O", 0.8545, 0.7875, 0.8771], ["O", 0.3934, 0.8821, 0.6015], ["O", 0.2543, 0.1126, 0.6741], ["Y", 0.2949, 0.9752, 0.832], ["O", 0.1401, 0.209, 0.5957], ["O", 0.1698, 0.4178, 0.8439], ["O", 0.9641, 0.7441, 0.552], ["O", 0.6973, 0.4153, 0.7983], ["O", 0.3881, 0.0672, 0.5451], ["O", 0.9983, 0.8879, 0.8012], ["O", 0.7671, 0.956, 0.7411], ["Y", 0.7621, 0.9899, 0.497], ["Y", 0.9929, 0.7654, 0.4894], ["Y", 0.4981, 0.3175, 0.6511], ["O", 0.1609, 0.1203, 0.978], ["Y", 0.7079, 0.5735, 0.6572], ["O", 0.1988, 0.6313, 0.5822], ["Y", 0.8381, 0.9702, 0.9005], ["O", 0.0933, 0.1596, 0.4644], ["O", 0.6437, 0.711, 0.5998], ["O", 0.4163, 0.3993, 0.98], ["Y", 0.3023, 0.7679, 0.9099], ["Y", 0.4942, 0.5073, 0.9193], ["O", 0.1582, 0.6907, 0.6887], ["O", 0.1786, 0.6455, 0.8776], ["O", 0.8611, 0.3336, 0.9901], ["O", 0.1289, 0.6534, 0.7957], ["Y", 0.5363, 0.7346, 0.7357], ["Y", 0.8066, 0.8702, 0.7986], ["Y", 0.4435, 0.8879, 0.5336], ["Y", 0.9982, 0.5568, 0.6876], ["Y", 0.1535, 0.078, 0.906], ["Y", 0.2434, 0.767, 0.6289], ["O", 0.7358, 0.95, 0.5591], ["O", 0.4089, 0.7134, 0.6715], ["O", 0.7404, 0.2687, 0.8748], ["O", 0.9884, 0.5682, 0.4912], ["Y", 0.2311, 0.2939, 0.716], ["O", 0.7299, 0.1814, 0.4799], ["Y", 0.0465, 0.0577, 0.6609], ["Y", 0.5626, 0.7406, 0.8548], ["O", 0.3602, 0.4065, 0.7785]]}, "structure_after_r2scan": {"lattice_angstrom": [[11.361, 0.0, 0.0], [0.0, 11.361, 0.0], [0.0, 0.0, 32.066]], "sites_fractional": [["Ge", 0.0176, 0.0306, 0.4429], ["Ge", 0.2763, 0.2931, 0.4529], ["Ge", 0.961, 0.4798, 0.4468], ["Ge", 0.264, 0.7646, 0.4397], ["Ge", 0.4768, 0.9692, 0.4409], ["Ge", 0.7751, 0.2537, 0.4355], ["Ge", 0.5246, 0.4796, 0.4575], ["Ge", 0.7083, 0.7137, 0.4408], ["Ge", 0.1241, 0.3803, 0.4057], ["Ge", 0.3746, 0.1376, 0.4059], ["Ge", 0.1268, 0.8836, 0.3992], ["Ge", 0.3903, 0.6139, 0.4043], ["Ge", 0.6245, 0.3706, 0.4007], ["Ge", 0.8826, 0.1182, 0.393], ["Ge", 0.612, 0.8619, 0.3953], ["Ge", 0.8627, 0.6173, 0.3983], ["Ge", 0.0075, 0.2549, 0.3547], ["Ge", 0.254, 0.0081, 0.3559], ["Ge", 0.9978, 0.7505, 0.3562], ["Ge", 0.2507, 0.5042, 0.3576], ["Ge", 0.4993, 0.2475, 0.3557], ["Ge", 0.7448, 0.9944, 0.354], ["Ge", 0.489, 0.7401, 0.3522], ["Ge", 0.7435, 0.4949, 0.3534], ["Ge", 0.125, 0.125, 0.31], ["Ge", 0.375, 0.375, 0.31], ["Ge", 0.125, 0.625, 0.31], ["Ge", 0.375, 0.875, 0.31], ["Ge", 0.625, 0.125, 0.31], ["Ge", 0.875, 0.375, 0.31], ["Ge", 0.625, 0.625, 0.31], ["Ge", 0.875, 0.875, 0.31], ["Ge", 0.0, 0.0, 0.2657], ["Ge", 0.25, 0.25, 0.2657], ["Ge", 0.0, 0.5, 0.2657], ["Ge", 0.25, 0.75, 0.2657], ["Ge", 0.5, 0.0, 0.2657], ["Ge", 0.75, 0.25, 0.2657], ["Ge", 0.5, 0.5, 0.2657], ["Ge", 0.75, 0.75, 0.2657], ["Ge", 0.125, 0.375, 0.2214], ["Ge", 0.375, 0.125, 0.2214], ["Ge", 0.125, 0.875, 0.2214], ["Ge", 0.375, 0.625, 0.2214], ["Ge", 0.625, 0.375, 0.2214], ["Ge", 0.875, 0.125, 0.2214], ["Ge", 0.625, 0.875, 0.2214], ["Ge", 0.875, 0.625, 0.2214], ["Ge", 0.0, 0.25, 0.1771], ["Ge", 0.25, 0.0, 0.1771], ["Ge", 0.0, 0.75, 0.1771], ["Ge", 0.25, 0.5, 0.1771], ["Ge", 0.5, 0.25, 0.1771], ["Ge", 0.75, 0.0, 0.1771], ["Ge", 0.5, 0.75, 0.1771], ["Ge", 0.75, 0.5, 0.1771], ["Ge", 0.125, 0.125, 0.1329], ["Ge", 0.375, 0.375, 0.1329], ["Ge", 0.125, 0.625, 0.1329], ["Ge", 0.375, 0.875, 0.1329], ["Ge", 0.625, 0.125, 0.1329], ["Ge", 0.875, 0.375, 0.1329], ["Ge", 0.625, 0.625, 0.1329], ["Ge", 0.875, 0.875, 0.1329], ["Ge", 0.004, 0.9973, 0.088], ["Ge", 0.2557, 0.2456, 0.0871], ["Ge", 0.0018, 0.5003, 0.0869], ["Ge", 0.2584, 0.7448, 0.0865], ["Ge", 0.5006, 0.0012, 0.0861], ["Ge", 0.7573, 0.2435, 0.0891], ["Ge", 0.4962, 0.5027, 0.0904], ["Ge", 0.7472, 0.7494, 0.0877], ["Ge", 0.1409, 0.3824, 0.0434], ["Ge", 0.3791, 0.1232, 0.038], ["Ge", 0.1215, 0.8622, 0.0435], ["Ge", 0.4052, 0.6398, 0.0402], ["Ge", 0.6169, 0.3651, 0.0525], ["Ge", 0.8986, 0.138, 0.0426], ["Ge", 0.632, 0.8819, 0.04], ["Ge", 0.8669, 0.6201, 0.0431], ["Ge", 0.0513, 0.2399, 0.9958], ["Ge", 0.234, 0.9956, 1.0], ["Ge", 0.9725, 0.7592, 0.9963], ["Ge", 0.2835, 0.4993, 0.0019], ["Ge", 0.4954, 0.2775, 0.9976], ["Ge", 0.7856, 0.997, 0.0033], ["Ge", 0.5624, 0.7489, 0.9803], ["Ge", 0.7427, 0.4698, 0.0073], ["O", 0.0378, 0.2876, 0.9427], ["O", 0.853, 0.9345, 0.6365], ["O", 0.8692, 0.5588, 0.8225], ["O", 0.3668, 0.4408, 0.5627], ["Y", 0.0215, 0.4788, 0.7923], ["O", 0.8227, 0.4516, 0.5717], ["Y", 0.066, 0.2246, 0.5303], ["O", 0.4039, 0.6121, 0.8707], ["O", 0.4012, 0.8481, 0.8638], ["O", 0.8901, 0.8902, 0.9789], ["Y", 0.7509, 0.4365, 0.8567], ["O", 0.8555, 0.6738, 0.6483], ["O", 0.4117, 0.6788, 0.5347], ["O", 0.617, 0.6121, 0.4692], ["Y", 0.7187, 0.1592, 0.8124], ["Y", 0.2623, 0.5626, 0.5236], ["Y", 0.4358, 0.2434, 0.5443], ["O", 0.6392, 0.5637, 0.8864], ["Y", 0.0835, 0.4777, 0.9113], ["O", 0.7846, 0.7915, 0.4803], ["O", 0.453, 0.7065, 0.9439], ["O", 0.6595, 0.5557, 0.9699], ["Y", 0.2691, 0.0593, 0.6071], ["O", 0.3639, 0.2365, 0.6071], ["O", 0.1535, 0.8838, 0.8762], ["Y", 0.9911, 0.5505, 0.5668], ["O", 0.2132, 0.9293, 0.7699], ["Y", 0.5026, 0.1996, 0.8858], ["O", 0.6769, 0.2095, 0.7441], ["O", 0.3645, 0.4306, 0.465], ["O", 0.2332, 0.1731, 0.7684], ["O", 0.9958, 0.9385, 0.7153], ["Y", 0.6076, 0.0539, 0.7128], ["O", 0.1329, 0.9274, 0.6247], ["O", 0.9491, 0.9601, 0.4866], ["O", 0.561, 0.2713, 0.9479], ["O", 0.8634, 0.362, 0.4663], ["Y", 0.2151, 0.3805, 0.6039], ["O", 0.8423, 0.1746, 0.6564], ["O", 0.4062, 0.3575, 0.8783], ["O", 0.569, 0.4159, 0.5087], ["Y", 0.8361, 0.2398, 0.9311], ["Y", 0.2821, 0.5705, 0.7096], ["O", 0.0279, 0.1968, 0.7141], ["O", 0.5884, 0.5376, 0.7237], ["Y", 0.2676, 0.2649, 0.8317], ["O", 0.877, 0.2052, 0.5606], ["O", 0.3063, 0.4032, 0.6701], ["O", 0.1075, 0.4073, 0.5441], ["O", 0.5585, 0.4602, 0.6246], ["Y", 0.8481, 0.2722, 0.7218], ["O", 0.8897, 0.4491, 0.7446], ["Y", 0.8034, 0.7906, 0.5942], ["O", 0.2419, 0.5411, 0.9508], ["O", 0.1275, 0.111, 0.8392], ["O", 0.3504, 0.6547, 0.7656], ["O", 0.6193, 0.2224, 0.5721], ["Y", 0.7341, 0.0837, 0.6061], ["Y", 0.7994, 0.6323, 0.9253], ["O", 0.7356, 0.07, 0.9578], ["O", 0.5162, 0.1934, 0.8158], ["O", 0.4534, 0.2005, 0.7119], ["O", 0.8131, 0.4263, 0.6693], ["Y", 0.7465, 0.5619, 0.7666], ["Y", 0.0251, 0.7509, 0.8519], ["Y", 0.5307, 0.5521, 0.5643], ["Y", 0.3196, 0.04, 0.7272], ["Y", 0.8972, 0.3276, 0.6185], ["O", 0.9857, 0.6791, 0.9487], ["O", 0.5561, 0.9693, 0.4888], ["O", 0.596, 0.0145, 0.6471], ["Y", 0.0827, 0.791, 0.7488], ["O", 0.7157, 0.985, 0.8465], ["O", 0.265, 0.2497, 0.505], ["O", 0.3605, 0.8758, 0.4639], ["O", 0.8921, 0.6963, 0.7387], ["O", 0.6749, 0.7936, 0.941], ["Y", 0.8276, 0.8341, 0.6962], ["O", 0.4692, 0.9205, 0.721], ["O", 0.9324, 0.0743, 0.9073], ["O", 0.2517, 0.9249, 0.9518], ["O", 0.3281, 0.1172, 0.8779], ["O", 0.6305, 0.7224, 0.7987], ["O", 0.0415, 0.4494, 0.6311], ["Y", 0.5175, 0.3282, 0.7666], ["Y", 0.5156, 0.8302, 0.6445], ["Y", 0.041, 0.0758, 0.7778], ["O", 0.8862, 0.4587, 0.9064], ["O", 0.1807, 0.7187, 0.484], ["O", 0.6462, 0.7554, 0.6895], ["Y", 0.7405, 0.3183, 0.5311], ["O", 0.1243, 0.4614, 0.7308], ["Y", 0.2827, 0.5617, 0.8219], ["O", 0.8929, 0.1948, 0.7878], ["O", 0.8391, 0.7741, 0.8751], ["O", 0.3678, 0.8716, 0.6022], ["O", 0.2259, 0.1069, 0.6756], ["Y", 0.2809, 0.9683, 0.8343], ["O", 0.1215, 0.1975, 0.5952], ["O", 0.1399, 0.411, 0.8454], ["O", 0.945, 0.7355, 0.5545], ["O", 0.6727, 0.4033, 0.7975], ["O", 0.3694, 0.0582, 0.5473], ["O", 0.9761, 0.8815, 0.8022], ["O", 0.7373, 0.9459, 0.7469], ["Y", 0.7498, 0.9831, 0.4978], ["Y", 0.9821, 0.7643, 0.4922], ["Y", 0.4703, 0.3133, 0.6529], ["O", 0.141, 0.1141, 0.9794], ["Y", 0.6778, 0.5705, 0.6594], ["O", 0.1775, 0.6181, 0.5825], ["Y", 0.7957, 0.9426, 0.9085], ["O", 0.0818, 0.1537, 0.4653], ["O", 0.6215, 0.7024, 0.6026], ["O", 0.4002, 0.4015, 0.9835], ["Y", 0.2829, 0.7569, 0.911], ["Y", 0.4717, 0.4917, 0.9207], ["O", 0.1325, 0.6845, 0.6891], ["O", 0.1557, 0.6345, 0.8798], ["O", 0.825, 0.3524, 0.9864], ["O", 0.1084, 0.6506, 0.7975], ["Y", 0.511, 0.7313, 0.7404], ["Y", 0.784, 0.8535, 0.8038], ["Y", 0.4266, 0.8809, 0.5344], ["Y", 0.9712, 0.5501, 0.6881], ["Y", 0.1221, 0.0644, 0.9065], ["Y", 0.218, 0.7585, 0.6286], ["O", 0.7213, 0.9416, 0.5601], ["O", 0.3821, 0.7083, 0.6729], ["O", 0.7171, 0.2503, 0.8756], ["O", 0.9826, 0.565, 0.4923], ["Y", 0.1973, 0.286, 0.7151], ["O", 0.7248, 0.1747, 0.4798], ["Y", 0.0181, 0.0494, 0.6616], ["Y", 0.5512, 0.7296, 0.8643], ["O", 0.3403, 0.3994, 0.7843]]}, "definitions": "The barrier for holes is the channel's valence edge less the insulator's, and that for electrons is the insulator's conduction edge less the channel's. By our own rule, the glass's valence edge passes over one filled level for every 20 anions, which in oxides usually puts it 0.2 to 0.7 eV under the highest, and with nitrogen can put it further. Its conduction edge passes over up to as many empty levels that are spread over fewer than ten atoms.", "run_times": ["r²SCAN and HSE06 on the channel's crystal in our DFT code (8 atoms): 44 s on 16 vCPUs (Intel Xeon).", "melt, quench and vibrations of the glass with PET-MAD, 6 runs (100 atoms): 794 to 1,457 s each on 4 vCPUs (AMD EPYC, Intel Xeon).", "r²SCAN relaxation of the glass in our DFT code, 6 runs (100 atoms): 71 to 793 s each on 16 vCPUs (AMD EPYC, Intel Xeon).", "levels of the glass in our DFT code, once with HSE06 and twice with dielectric-dependent PBE0, 6 runs (100 atoms): 268 to 374 s each on 16 vCPUs (AMD EPYC, Intel Xeon).", "melt and quench of the insulator on the channel with PET-MAD, 10 runs (224 atoms): 803 to 1,233 s each on 16 vCPUs (AMD EPYC, Intel Xeon).", "r²SCAN relaxation of the stack in our DFT code, 10 runs (224 atoms): 229 to 606 s each on 16 vCPUs (AMD EPYC, Intel Xeon)."]}